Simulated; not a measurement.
{"material": "amorphous SiO₂/largely crystalline HfO₂ with an oxide layer of 75% Nb and 25% Sr", "family": "dipole layers between amorphous silica and largely crystalline hafnia", "design": {"dopant": "Sr", "codopant": "Nb", "share": 75}, "added_cations_1e14_per_cm2": {"Nb": 5.44, "Sr": 1.81}, "method": "Learned potentials made this structure. NEP89 quenched the two films, and PET-MAD relaxed them, and then, with every mass set to 25 u, melted the middle of the stack at 5000 K, held it at 3200 K for 4.5 ps, cooled it to 1400 K in 9 ps and then to 100 K, and relaxed it. r²SCAN at 500 eV (PAW, Γ point, dipole correction) then relaxed it for up to 12 steps, towards 0.12 eV/Å. Atoms tagged 0 stayed where the potentials put them, and those tagged 2 moved as one body. The undoped stacks' and crystalline oxides' values were calculated beforehand in the DFT code, with the same PAW files. A threshold shift is the vacuum step of a blank, which is the same stack with a layer of HfO₂, less this stack's.", "check_against_measurements": "This method missed its check: for six elements, differences between mean shifts were 0.32 V off, where 0.25 was allowed and predicting no change gives 0.44. That supports a large change's direction, and not its size. The other quantities are unchecked. No measured shift was compared for Nb. Measured with Sr alone, in other stacks: the most negative of five caps of unknown dose (Kirsch et al., Applied Physics Letters, 2008), whose shifts were 0.25 to 0.6 V in size (Sivasubramani et al., VLSI Symposium 2007).", "limits": "There is no silicon channel, gate metal or fixed charge, and the layer was put at the interface by hand. The potentials have no explicit long-range electrostatics. PET-MAD's energies favour large dipoles more than r²SCAN's do, so it probably exaggerates differences between layers. The slab's free faces can set its gap. The melt's height is fixed by an assumed volume for each oxide, which the added thickness mostly repeats.", "note": "This is one small glass. Its step scatters from glass to glass by 0.6 to 1.2 V, depending on the layer, so only the mean of many is a prediction. A state's shares are as the DFT code divides it among the atoms, and another division would give other shares.", "zero_of_the_shifts": "The blank only adds HfO₂ to HfO₂, which should shift nothing, yet its vacuum step lies 0.26 ± 0.05 V from that of the stack with no layer, for an unknown cause. So the zero of these shifts is unsure by about that much, and those from the blank were mostly more negative than the measured ones.", "threshold_shift_of_all_cells_V": {"mean": -0.516, "standard_error": 0.071, "cells": 128, "mean_from_the_stack_with_no_layer": -0.252}, "r2SCAN": {"vacuum_step_hafnia_less_silica_eV": -0.995, "slab_gap_eV": 3.508, "highest_filled_state_shares": {"Si": 0.02, "O": 0.96, "Hf": 0.0, "Nb": 0.02, "Sr": 0.01}, "lowest_empty_state_shares": {"Si": 0.0, "O": 0.32, "Hf": 0.03, "Nb": 0.64, "Sr": 0.0}, "threshold_shift_V": -0.533, "largest_force_left_eV_per_angstrom": 0.23, "dopants": {"Nb": {"effective_coordination_number": 4.43, "oxygen_bond_angstrom": 1.91, "share_of_its_oxygens_on_Si": 0.22, "share_of_its_oxygens_on_Hf": 0.39}, "Sr": {"effective_coordination_number": 6.54, "oxygen_bond_angstrom": 2.619, "share_of_its_oxygens_on_Si": 0.07, "share_of_its_oxygens_on_Hf": 0.5}}, "Si_O_Si_bridges": 45, "oxygens_on_one_Si": 6, "O_O_bonds": 0}, "structure_from_the_learned_potentials": {"cell_angstrom": [10.5, 10.5, 30.0], "elements": "Si O O O O O O O O O Si O Si O O Si Si Si O O O O Si O O O O O Si O O Si O O O Si Si O O O O O O O O Si O Si O O Si Si Si O Si Si Si Si O O Si O O Si O O O Si O O Si O O O Hf Hf Hf O O Hf Hf O O O O Hf O O O Hf O O Hf O O O Hf O O Hf Hf Hf O Hf O O O O Hf O Hf O O O Hf Hf O O O O Hf O Hf O Hf O O O O Hf O O O O O O O Hf O O O O Hf Hf Nb O O O O Nb Nb Nb Sr Nb O O O O O O Nb O Sr O O O O O O", "tags": "1011111110001011000010010010010011111100010010001011111110001100110001112112111111112222111212121212212112212222211121222121221212221121112112221111111111111111111111111", "positions_angstrom": [[6.757, 4.274, 11.53], [1.604, 3.578, 8.79], [8.892, 1.618, 9.88], [1.222, 2.336, 11.123], [7.332, 5.667, 12.156], [8.132, 9.615, 9.887], [7.271, 0.594, 11.826], [6.094, 4.647, 10.105], [5.579, 9.447, 10.707], [5.848, 6.997, 9.153], [1.526, 3.075, 7.257], [8.261, 9.441, 5.526], [8.406, 1.71, 11.433], [1.726, 1.472, 7.192], [9.839, 6.765, 11.976], [0.799, 6.624, 11.245], [8.939, 3.014, 6.172], [4.393, 4.19, 7.199], [9.164, 0.213, 7.649], [5.529, 4.785, 6.141], [4.32, 1.226, 10.711], [5.599, 0.946, 6.355], [9.341, 0.075, 6.031], [1.958, 6.938, 12.319], [7.541, 5.536, 7.71], [2.897, 3.779, 6.594], [3.564, 2.435, 13.15], [0.413, 10.182, 5.77], [8.28, 0.438, 8.97], [5.475, 10.383, 14.7], [4.138, 5.215, 8.432], [7.196, 8.347, 6.158], [1.006, 5.065, 10.79], [7.595, 8.291, 12.006], [0.582, 10.368, 10.41], [0.829, 10.284, 14.415], [1.477, 9.229, 9.65], [5.53, 3.39, 12.174], [1.435, 9.415, 8.01], [3.192, 10.084, 6.121], [8.231, 4.339, 5.469], [9.687, 1.318, 12.296], [5.116, 2.912, 7.895], [6.744, 0.899, 8.684], [8.343, 6.73, 9.932], [7.1, 5.345, 6.151], [7.702, 2.66, 7.196], [7.386, 6.855, 8.654], [2.974, 9.45, 10.258], [7.171, 6.848, 5.47], [1.746, 3.68, 10.38], [4.97, 5.766, 9.698], [0.623, 0.927, 11.655], [7.986, 3.246, 11.615], [4.368, 10.228, 9.981], [8.275, 6.871, 11.552], [7.115, 9.598, 11.162], [1.708, 10.411, 6.753], [7.702, 8.119, 7.688], [9.097, 1.572, 5.38], [4.17, 2.561, 11.639], [3.902, 5.52, 13.393], [4.488, 10.1, 8.35], [6.295, 1.896, 7.493], [0.947, 7.73, 10.038], [1.328, 0.212, 12.921], [5.653, 8.899, 6.176], [4.717, 10.113, 6.741], [10.487, 3.394, 6.683], [3.33, 3.667, 10.781], [3.566, 6.782, 12.4], [4.108, 6.357, 10.921], [4.72, 5.953, 24.619], [3.741, 5.95, 20.816], [5.235, 5.894, 19.341], [6.158, 9.456, 23.093], [10.377, 2.4, 19.215], [4.077, 7.579, 18.951], [1.176, 5.957, 20.973], [7.772, 0.688, 20.466], [2.683, 7.716, 20.526], [9.45, 4.176, 18.996], [1.335, 7.712, 19.104], [9.32, 7.78, 18.957], [2.278, 5.955, 24.568], [0.908, 2.455, 23.087], [9.97, 9.455, 24.619], [5.044, 0.706, 22.801], [4.094, 4.255, 18.975], [5.218, 2.488, 19.096], [9.21, 0.663, 18.913], [10.292, 7.705, 22.805], [5.366, 9.254, 19.022], [5.045, 7.704, 22.806], [5.38, 5.995, 17.223], [10.294, 4.206, 22.803], [10.46, 9.409, 19.423], [2.278, 2.456, 24.561], [6.497, 5.901, 20.955], [8.824, 4.204, 24.196], [6.161, 2.455, 23.098], [7.947, 4.179, 20.501], [9.97, 5.954, 24.619], [7.939, 7.688, 20.536], [6.448, 9.336, 20.851], [5.044, 4.204, 22.805], [2.319, 0.703, 22.606], [2.026, 0.412, 15.394], [0.909, 5.956, 23.093], [2.278, 9.459, 24.566], [3.572, 4.203, 24.194], [7.529, 2.458, 24.575], [7.572, 4.2, 22.612], [6.432, 2.485, 20.874], [2.589, 4.27, 20.435], [0.012, 6.014, 19.216], [7.571, 0.71, 22.612], [1.156, 2.581, 20.831], [7.571, 7.705, 22.611], [4.719, 9.454, 24.617], [3.572, 0.703, 24.191], [8.943, 2.391, 20.728], [6.158, 5.954, 23.095], [6.296, 0.641, 19.013], [3.573, 7.703, 24.195], [7.528, 9.458, 24.566], [0.97, 2.26, 17.348], [2.322, 4.206, 22.607], [1.249, 9.427, 21.027], [8.823, 7.704, 24.195], [9.972, 2.454, 24.616], [10.292, 0.704, 22.801], [6.667, 7.551, 18.936], [6.682, 4.176, 18.872], [4.719, 2.452, 24.62], [3.718, 2.382, 20.568], [3.776, 9.59, 20.391], [2.651, 0.719, 20.563], [7.529, 5.956, 24.568], [5.6, 2.625, 17.144], [0.325, 6.722, 16.865], [2.321, 7.704, 22.611], [0.909, 9.455, 23.091], [8.824, 0.704, 24.196], [4.786, 8.73, 14.799], [9.882, 0.044, 15.041], [3.428, 8.362, 15.924], [0.649, 9.609, 17.352], [8.479, 8.398, 16.238], [1.954, 0.763, 17.248], [6.8, 7.223, 16.72], [6.918, 3.935, 16.696], [7.585, 0.403, 16.009], [4.286, 3.896, 14.268], [8.226, 2.783, 16.457], [9.02, 5.952, 20.703], [0.877, 8.61, 14.597], [3.574, 0.92, 18.253], [4.208, 8.109, 13.03], [1.511, 4.678, 18.801], [10.339, 8.333, 16.162], [3.238, 4.029, 15.661], [2.791, 6.121, 16.959], [5.902, 9.026, 17.058], [6.183, 7.366, 14.974], [6.05, 4.044, 14.927], [1.22, 0.604, 19.185], [7.915, 5.684, 16.778], [8.972, 9.479, 20.832]]}, "structure_after_r2SCAN": {"cell_angstrom": [10.5, 10.5, 30.0], "elements": "Si O O O O O O O O O Si O Si O O Si Si Si O O O O Si O O O O O Si O O Si O O O Si Si O O O O O O O O Si O Si O O Si Si Si O Si Si Si Si O O Si O O Si O O O Si O O Si O O O Hf Hf Hf O O Hf Hf O O O O Hf O O O Hf O O Hf O O O Hf O O Hf Hf Hf O Hf O O O O Hf O Hf O O O Hf Hf O O O O Hf O Hf O Hf O O O O Hf O O O O O O O Hf O O O O Hf Hf Nb O O O O Nb Nb Nb Sr Nb O O O O O O Nb O Sr O O O O O O", "tags": "1011111110001011000010010010010011111100010010001011111110001100110001112112111111112222111212121212212112212222211121222121221212221121112112221111111111111111111111111", "positions_angstrom": [[6.806, 4.236, 11.477], [1.604, 3.578, 8.79], [8.901, 1.598, 9.894], [1.202, 2.266, 11.074], [7.382, 5.628, 12.107], [8.114, 9.604, 9.87], [7.28, 0.56, 11.825], [6.188, 4.612, 10.025], [5.569, 9.418, 10.729], [5.848, 6.997, 9.153], [1.526, 3.075, 7.257], [8.261, 9.441, 5.526], [8.433, 1.662, 11.457], [1.726, 1.472, 7.192], [9.884, 6.765, 11.973], [0.845, 6.556, 11.241], [8.939, 3.014, 6.172], [4.393, 4.19, 7.199], [9.164, 0.213, 7.649], [5.529, 4.785, 6.141], [4.339, 1.219, 10.588], [5.599, 0.946, 6.355], [9.341, 0.075, 6.031], [2.068, 6.737, 12.264], [7.541, 5.536, 7.71], [2.897, 3.779, 6.594], [3.649, 2.238, 13.06], [0.413, 10.182, 5.77], [8.28, 0.438, 8.97], [5.918, 10.013, 14.551], [4.138, 5.215, 8.432], [7.196, 8.347, 6.158], [0.924, 4.991, 10.776], [7.622, 8.264, 11.993], [0.532, 10.306, 10.345], [1.13, 9.969, 14.219], [1.482, 9.182, 9.638], [5.533, 3.369, 12.053], [1.435, 9.415, 8.01], [3.192, 10.084, 6.121], [8.231, 4.339, 5.469], [9.718, 1.224, 12.3], [5.116, 2.912, 7.895], [6.744, 0.899, 8.684], [8.372, 6.738, 9.912], [7.1, 5.345, 6.151], [7.702, 2.66, 7.196], [7.386, 6.855, 8.654], [2.971, 9.427, 10.251], [7.171, 6.848, 5.47], [1.712, 3.633, 10.38], [5.021, 5.724, 9.703], [0.63, 0.848, 11.599], [8.016, 3.197, 11.644], [4.37, 10.19, 9.971], [8.318, 6.853, 11.534], [7.115, 9.569, 11.158], [1.708, 10.411, 6.753], [7.702, 8.119, 7.688], [9.097, 1.572, 5.38], [4.186, 2.512, 11.552], [3.914, 5.304, 13.528], [4.488, 10.1, 8.35], [6.295, 1.896, 7.493], [1.005, 7.668, 10.039], [1.441, 0.1, 12.76], [5.653, 8.899, 6.176], [4.717, 10.113, 6.741], [10.487, 3.394, 6.683], [3.291, 3.638, 10.787], [3.654, 6.575, 12.516], [4.288, 6.226, 11.044], [5.29, 5.198, 24.346], [4.281, 5.217, 20.527], [5.761, 5.182, 19.051], [6.729, 8.702, 22.82], [10.997, 1.62, 18.888], [4.593, 6.898, 18.712], [1.722, 5.222, 20.726], [8.38, -0.047, 20.197], [3.199, 6.973, 20.263], [10.033, 3.403, 18.717], [1.875, 6.928, 18.763], [9.856, 6.957, 18.697], [2.848, 5.2, 24.295], [1.478, 1.701, 22.814], [10.541, 8.7, 24.346], [5.614, -0.049, 22.528], [4.689, 3.486, 18.747], [5.783, 1.737, 18.841], [9.8, -0.067, 18.614], [10.863, 6.951, 22.532], [5.813, 8.631, 18.827], [5.615, 6.95, 22.533], [5.809, 5.351, 16.966], [10.864, 3.451, 22.53], [10.998, 8.618, 19.117], [2.848, 1.701, 24.288], [7.042, 5.202, 20.654], [9.394, 3.449, 23.923], [6.732, 1.7, 22.825], [8.504, 3.407, 20.208], [10.541, 5.2, 24.346], [8.439, 6.934, 20.234], [6.982, 8.605, 20.592], [5.614, 3.449, 22.532], [2.89, -0.052, 22.333], [2.38, 0.007, 15.135], [1.48, 5.201, 22.82], [2.848, 8.704, 24.293], [4.142, 3.448, 23.92], [8.099, 1.703, 24.302], [8.142, 3.446, 22.339], [7.013, 1.759, 20.585], [3.172, 3.513, 20.154], [0.538, 5.232, 19.054], [8.142, -0.044, 22.339], [1.747, 1.798, 20.518], [8.141, 6.95, 22.338], [5.289, 8.7, 24.344], [4.142, -0.051, 23.918], [9.533, 1.64, 20.45], [6.728, 5.199, 22.822], [6.95, -0.088, 18.728], [4.143, 6.949, 23.922], [8.099, 8.704, 24.293], [1.752, 1.445, 17.216], [2.892, 3.452, 22.334], [1.762, 8.61, 20.747], [9.394, 6.95, 23.922], [10.542, 1.699, 24.343], [10.863, -0.05, 22.528], [7.168, 6.925, 18.598], [7.251, 3.503, 18.562], [5.29, 1.698, 24.347], [4.304, 1.639, 20.342], [4.321, 8.811, 20.284], [3.234, -0.019, 20.293], [8.099, 5.201, 24.295], [6.191, 1.866, 16.88], [0.813, 6.23, 16.222], [2.892, 6.95, 22.338], [1.479, 8.7, 22.818], [9.395, -0.05, 23.923], [5.115, 8.496, 14.949], [10.196, -0.447, 14.923], [3.706, 8.566, 16.2], [1.075, 8.923, 17.046], [8.809, 7.819, 15.97], [2.63, -0.163, 17.008], [7.212, 6.631, 16.427], [7.319, 3.344, 16.357], [7.998, -0.08, 16.009], [4.463, 3.602, 14.206], [8.662, 2.311, 15.936], [9.547, 5.18, 20.477], [1.262, 8.3, 14.221], [4.262, 0.047, 18.186], [4.264, 7.86, 13.275], [2.097, 4.017, 18.543], [10.695, 7.835, 15.726], [3.586, 3.574, 15.7], [3.173, 5.764, 16.774], [6.239, 8.465, 16.798], [6.335, 6.916, 14.814], [6.283, 3.561, 14.707], [1.833, -0.271, 18.911], [8.304, 5.101, 16.377], [9.506, 8.718, 20.512]]}, "run_times": ["melt and quench of 2 cells with the learned potential PET-MAD, 64 runs (169 atoms): 2,205 to 4,944 s each on 4 vCPUs (AMD EPYC, Intel Xeon).", "r²SCAN relaxation, 128 runs (169 atoms): 111 to 1,099 s each on 16 vCPUs (AMD EPYC, Intel Xeon).", "HSE06 single point, 4 runs (169 atoms): 455 to 618 s each on 16 vCPUs (AMD EPYC)."]}